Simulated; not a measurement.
{"material": "I4/mmm ZrAl₃(001) on Fm-3m NiSi₂(110)", "family": "joints between two conductors", "design": {"substrate": "NiSi2", "film": "ZrAl3", "fit": 1}, "method": "One abrupt interface between two stoichiometric slabs in vacuum, at 0 K, with the film strained to the substrate. Indices are on the axes of each space group's standard setting. Each crystal was relaxed beforehand in r²SCAN+rVV10 in VASP. The learned potential PET-MAD ranked its faces and endings, and with D3 chose the arrangement, and but for magnetic metals and some other magnets set the film's thinning and inner displacements and each slab's far face, which DFT holds as they are. r²SCAN+rVV10 in our DFT code (PAW, 480 eV, dipole correction) relaxed up to 6 Å on each side of the interface, and the same atoms of each slab alone, for up to three pairs of endings. The values are those of the pair with the highest work of separation less the cost of its two cuts, which is the potential's less what the bare slabs gain in DFT.", "check_against_measurements": {"summary": "The works were compared with published values for 30 pairs. The 6 pairs of solid elements, whose values rest on estimated surface energies, were 0.27 J/m² off (root mean square), but the 24 of a metal on a carbide, nitride or boride, mostly measured as liquid drops and then raised by 28% (the median by which the solid metals' calculated surface energies exceed their liquids' measured surface tensions), were 1.3 J/m² too high on average, and their differences hardly beat predicting none (1.15 against 1.26 J/m²). The work functions of 41 faces, nearly all of elements, were 0.31 eV off, and 0.11 eV too low on average. Works between other compounds, and the distance, are unchecked. About a fifth of the library was added after this comparison: most of its magnets, ordered alloys and semimetals, every crystal of over 24 atoms, and those with Pr, Nd or a noble gas.", "properties": {"work of separation": {"bar": "missed, with an error in a change of 1.18 J/m², against a bar of 0.45 and 1.44 for predicting no change", "least_change_taken_as_resolved": "1.45 J/m²"}, "contact potential": {"bar": "missed, with an error in a change of 0.41 eV, against a bar of 0.30 and 0.82 for predicting no change", "least_change_taken_as_resolved": "0.45 eV"}}}, "warnings": ["Nothing tests how far the two crystals would react in time, or whether this interface could be grown. Other faces, endings or oxygen contents can give very different values."], "substrate": {"formula": "NiSi2", "space_group": "Fm-3m", "lattice_lengths_A": [5.375, 5.375, 5.375], "face": "(110)", "cells_in_the_ending": 1, "outer_planes_before_relaxing": "NiSi₂, NiSi₂ at 1.9 Å", "on_the_relaxed_bare_face": "each element's outermost atom lies at a depth of 0.0 Å for Si and 0.1 Å for Ni", "bare_work_function_eV": 4.69}, "film": {"formula": "ZrAl3", "space_group": "I4/mmm", "lattice_lengths_A": [3.994, 3.994, 17.179], "face": "(001)", "cells_in_the_ending": 1, "outer_planes_before_relaxing": "ZrAl, Al₂ at 2.2 Å", "on_the_relaxed_bare_face": "each element's outermost atom lies at a depth of 0.0 Å for Al and 0.2 Å for Zr", "note": "The lattice lengths are the unstrained crystal's, and the bare levels the strained film's.", "bare_work_function_eV": 4.27}, "fit": "4 cells of ZrAl₃(001) on 3 of NiSi₂(110), with [1-10] along [001], in 61.3 Å² and 127 atoms; the film is strained by +0.9% and −4.9% in the plane and +1.2% along its normal", "values": {"work_of_separation_J_per_m2": 2.81, "shortest_distance_across_A": 2.51, "contact_potential_eV": -0.42}, "standard_errors": {}, "definitions": {"work_of_separation_J_per_m2": "The energy to part the interface into two relaxed slabs, with the film still strained.", "shortest_distance_across_A": "The shortest distance between an atom of the substrate and one of the film.", "contact_potential_eV": "The film's work function less the substrate's, on the bare faces that join."}, "search": ["the learned potential PET-MAD, with D3's dispersion, relaxed 32 placings of 2 pairs of endings, and has a work of separation of 2.87 J/m² for this one", "NiSi₂ ends, before relaxing and in one cell of its face, in NiSi₂, NiSi₂ at 1.9 Å", "ZrAl₃ ends, before relaxing and in one cell of its face, in ZrAl, Al₂ at 2.2 Å"], "other_endings": ["in the same DFT with ZrAl₃ ending in Al₂, ZrAl at 2.2 Å, which ranks 0.40 J/m² behind: contact potential −0.47 eV and work of separation 2.42 J/m², with a bare work function of 4.21 eV for ZrAl₃ and Al–Si nearest across (its joined cell's furthest atom, of Ni, moved 0.32 Å)"], "bonding": "shortest distance across 2.51 Å (Al–Ni, the film's atom first); contacts within 1.17 times their covalent radii and 0.7 Å of both atoms' shortest: Al–Ni 3.3 per nm² at 2.51 Å, Zr–Ni 4.9 per nm² at 2.57–2.95 Å, Al–Si 3.3 per nm² at 2.65–2.67 Å, Zr–Si 16.3 per nm² at 2.66–3.17 Å", "structure": {"cell_A": [[0.0, 5.375, 0.0], [-11.401, 0.0, 0.0], [0.0, 0.0, 43.2]], "symbols": "Ni Si Si Ni Si Si Ni Si Si Ni Si Si Ni Si Si Ni Si Si Ni Si Si Ni Si Si Ni Si Si Ni Si Si Ni Si Si Ni Si Si Ni Si Si Ni Si Si Ni Si Si Ni Si Si Ni Si Si Ni Si Si Ni Si Si Ni Si Si Ni Si Si Al Al Al Zr Al Al Zr Al Al Al Al Zr Al Al Zr Al Al Al Al Zr Al Al Zr Al Al Al Al Zr Al Al Zr Al Al Al Al Zr Al Al Zr Al Al Al Al Zr Al Al Zr Al Al Al Al Zr Al Al Zr Al Al Al Al Zr Al Al Zr Al", "substrate_atoms": 63, "positions_from_the_learned_potential_A": [[-7.6, 0.0, 7.36], [-5.7, 1.43, 7.25], [-5.7, 3.95, 7.25], [-5.7, 2.69, 9.3], [-7.6, 4.03, 9.14], [-7.6, 1.35, 9.15], [-7.6, 0.0, 11.09], [-5.7, 1.33, 11.09], [-5.7, 4.05, 11.1], [-5.7, 2.69, 12.97], [-7.6, 4.03, 12.97], [-7.6, 1.34, 12.97], [-7.6, 0.0, 14.8], [-5.68, 1.33, 14.85], [-5.69, 4.04, 14.85], [-5.68, 2.68, 16.7], [-7.6, 3.96, 16.64], [-7.6, 1.39, 16.65], [-7.6, 5.35, 18.31], [-5.79, 1.3, 18.66], [-5.78, 4.02, 18.7], [-3.8, 0.0, 7.36], [-1.9, 1.43, 7.25], [-1.9, 3.95, 7.25], [-1.9, 2.69, 9.3], [-3.8, 4.03, 9.14], [-3.8, 1.35, 9.15], [-3.8, 0.0, 11.09], [-1.9, 1.33, 11.09], [-1.9, 4.05, 11.1], [-1.9, 2.69, 12.97], [-3.8, 4.03, 12.97], [-3.8, 1.34, 12.97], [-3.79, 5.37, 14.88], [-1.9, 1.35, 14.9], [-1.9, 4.02, 14.9], [-1.9, 2.68, 16.8], [-3.82, 4.06, 16.83], [-3.82, 1.32, 16.82], [-3.8, 0.01, 18.72], [-1.9, 1.4, 18.73], [-1.9, 3.95, 18.72], [-11.4, 0.0, 7.36], [-9.5, 1.43, 7.25], [-9.5, 3.95, 7.25], [-9.5, 2.69, 9.3], [-11.4, 4.03, 9.14], [-11.4, 1.35, 9.15], [-0.0, 0.0, 11.09], [-9.5, 1.33, 11.09], [-9.5, 4.05, 11.1], [-9.5, 2.69, 12.97], [-11.4, 4.03, 12.97], [0.0, 1.34, 12.97], [-0.01, 5.37, 14.88], [-9.52, 1.33, 14.85], [-9.52, 4.04, 14.85], [-9.52, 2.68, 16.7], [-11.38, 4.05, 16.83], [-11.38, 1.32, 16.82], [-0.0, 0.01, 18.72], [-9.41, 1.3, 18.66], [-9.42, 4.02, 18.7], [-3.33, 1.25, 35.95], [-6.18, 1.25, 35.95], [-4.76, 2.59, 33.81], [-4.76, 5.28, 33.72], [-6.18, 1.25, 31.65], [-3.33, 1.25, 31.66], [-4.75, 5.28, 29.6], [-4.75, 2.59, 29.51], [-6.17, 1.24, 27.33], [-3.32, 1.25, 27.33], [-4.75, 5.28, 25.21], [-4.75, 2.59, 25.08], [-6.18, 3.92, 23.01], [-3.36, 3.94, 23.02], [-4.76, 2.58, 20.81], [-4.74, 5.27, 21.05], [-9.03, 1.25, 35.95], [-0.48, 1.25, 35.95], [-10.46, 2.59, 33.81], [-10.46, 5.28, 33.72], [-0.48, 1.25, 31.65], [-9.03, 1.25, 31.66], [-10.45, 5.28, 29.6], [-10.45, 2.59, 29.51], [-0.47, 1.24, 27.33], [-9.02, 1.25, 27.33], [-10.45, 5.28, 25.21], [-10.45, 2.59, 25.08], [-0.44, 3.94, 23.02], [-9.02, 3.92, 23.01], [-10.44, 2.58, 20.81], [-10.46, 5.27, 21.05], [-6.18, 3.93, 35.95], [-9.03, 3.94, 35.95], [-7.61, 5.28, 33.81], [-7.61, 2.59, 33.72], [-9.03, 3.93, 31.65], [-6.18, 3.94, 31.66], [-7.6, 2.59, 29.6], [-7.6, 5.28, 29.51], [-9.02, 3.93, 27.33], [-6.17, 3.93, 27.33], [-7.6, 2.58, 25.19], [-7.6, 5.27, 25.07], [-9.03, 1.24, 23.0], [-6.18, 1.24, 23.0], [-7.6, 5.24, 20.88], [-7.6, 2.56, 21.02], [-0.48, 3.93, 35.95], [-3.33, 3.94, 35.95], [-1.91, 5.28, 33.81], [-1.9, 2.59, 33.72], [-3.33, 3.93, 31.65], [-0.48, 3.94, 31.66], [-1.9, 2.59, 29.6], [-1.9, 5.28, 29.51], [-3.32, 3.93, 27.33], [-0.47, 3.93, 27.33], [-1.9, 2.59, 25.23], [-1.9, 5.28, 25.06], [-3.35, 1.26, 23.02], [-0.45, 1.26, 23.02], [-1.9, 5.31, 20.98], [-1.9, 2.63, 21.08]], "relaxed_positions_A": [[-7.6, 0.0, 7.36], [-5.7, 1.43, 7.25], [-5.7, 3.95, 7.25], [-5.7, 2.69, 9.3], [-7.6, 4.03, 9.14], [-7.6, 1.35, 9.15], [-7.6, 0.0, 11.09], [-5.7, 1.33, 11.09], [-5.7, 4.05, 11.1], [-5.7, 2.69, 12.97], [-7.6, 4.03, 12.97], [-7.6, 1.34, 12.97], [-7.6, -0.0, 14.8], [-5.69, 1.33, 14.86], [-5.69, 4.03, 14.86], [-5.69, 2.68, 16.72], [-7.6, 3.97, 16.65], [-7.6, 1.39, 16.66], [-7.6, 5.35, 18.34], [-5.78, 1.3, 18.71], [-5.77, 4.03, 18.72], [-3.8, 0.0, 7.36], [-1.9, 1.43, 7.25], [-1.9, 3.95, 7.25], [-1.9, 2.69, 9.3], [-3.8, 4.03, 9.14], [-3.8, 1.35, 9.15], [-3.8, 0.0, 11.09], [-1.9, 1.33, 11.09], [-1.9, 4.05, 11.1], [-1.9, 2.69, 12.97], [-3.8, 4.03, 12.97], [-3.8, 1.34, 12.97], [-3.79, 5.37, 14.87], [-1.9, 1.35, 14.9], [-1.9, 4.01, 14.9], [-1.9, 2.68, 16.8], [-3.81, 4.05, 16.83], [-3.81, 1.31, 16.82], [-3.79, -0.0, 18.71], [-1.9, 1.4, 18.72], [-1.9, 3.95, 18.72], [-11.4, 0.0, 7.36], [-9.5, 1.43, 7.25], [-9.5, 3.95, 7.25], [-9.5, 2.69, 9.3], [-11.4, 4.03, 9.14], [-11.4, 1.35, 9.15], [-0.0, 0.0, 11.09], [-9.5, 1.33, 11.09], [-9.5, 4.05, 11.1], [-9.5, 2.69, 12.97], [-11.4, 4.03, 12.97], [0.0, 1.34, 12.97], [-0.01, 5.37, 14.87], [-9.51, 1.33, 14.86], [-9.51, 4.03, 14.86], [-9.51, 2.68, 16.72], [-11.39, 4.05, 16.83], [-11.39, 1.31, 16.82], [-0.01, -0.0, 18.71], [-9.42, 1.3, 18.71], [-9.43, 4.03, 18.72], [-3.33, 1.29, 36.02], [-6.18, 1.29, 36.02], [-4.76, 2.63, 33.88], [-4.76, 5.32, 33.79], [-6.18, 1.29, 31.72], [-3.33, 1.29, 31.72], [-4.75, 5.32, 29.67], [-4.75, 2.63, 29.57], [-6.18, 1.28, 27.4], [-3.32, 1.29, 27.4], [-4.76, 5.32, 25.25], [-4.75, 2.63, 25.14], [-6.19, 3.97, 23.07], [-3.35, 3.97, 23.06], [-4.79, 2.63, 20.88], [-4.75, 5.32, 21.03], [-9.03, 1.29, 36.02], [-0.48, 1.29, 36.02], [-10.46, 2.63, 33.88], [-10.46, 5.32, 33.79], [-0.48, 1.29, 31.72], [-9.03, 1.29, 31.72], [-10.45, 5.32, 29.67], [-10.45, 2.63, 29.57], [-0.47, 1.28, 27.4], [-9.02, 1.29, 27.4], [-10.44, 5.32, 25.25], [-10.45, 2.63, 25.14], [-0.45, 3.97, 23.06], [-9.01, 3.97, 23.07], [-10.41, 2.63, 20.88], [-10.45, 5.32, 21.03], [-6.18, 3.97, 36.02], [-9.03, 3.97, 36.02], [-7.61, 5.32, 33.88], [-7.61, 2.63, 33.79], [-9.03, 3.97, 31.72], [-6.18, 3.98, 31.72], [-7.6, 2.63, 29.67], [-7.6, 5.32, 29.57], [-9.03, 3.97, 27.4], [-6.17, 3.97, 27.4], [-7.6, 2.63, 25.23], [-7.6, 5.32, 25.15], [-9.02, 1.29, 23.07], [-6.18, 1.29, 23.07], [-7.6, 5.31, 20.91], [-7.6, 2.62, 21.06], [-0.48, 3.97, 36.02], [-3.33, 3.97, 36.02], [-1.91, 5.32, 33.88], [-1.91, 2.63, 33.79], [-3.33, 3.97, 31.72], [-0.48, 3.98, 31.72], [-1.9, 2.63, 29.67], [-1.9, 5.32, 29.57], [-3.32, 3.97, 27.4], [-0.47, 3.97, 27.4], [-1.9, 2.63, 25.25], [-1.9, 5.32, 25.13], [-3.34, 1.29, 23.06], [-0.45, 1.29, 23.06], [-1.9, 5.34, 20.98], [-1.9, 2.65, 21.06]], "largest_force_eV_per_A": 0.016}, "run_times": ["structure search with the learned potential PET-MAD and D3 (127 atoms): 145 s on 16 vCPUs (AMD EPYC).", "r²SCAN+rVV10 relaxation of a slab in our DFT code, 5 runs (63 to 127 atoms): 61 to 458 s each on 16 vCPUs (Intel Xeon).", "r²SCAN+rVV10 single point of a slab in our DFT code, 5 runs (63 to 127 atoms): 44 to 357 s each on 16 vCPUs (AMD EPYC, Intel Xeon)."]}